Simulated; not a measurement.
{"formula": "Rb2PbPdF6", "space_group": "Fm-3m", "property": "magnetic ordering temperature, exchange couplings and magnons", "method": {"name": "r²SCAN fit to collinear orders' energies, with a classical Monte Carlo", "program": "The DFT code and UppASD 6.0.2", "known_error": "On insulators in our tests, it came within a quarter of the measured ordering temperature for 8 of 17, and was mostly too high."}, "notes": ["The couplings are from the energies of collinear orders, with the relaxed crystal held. 10 runs were made, in cells of up to 40 atoms. The k-meshes have 12 to 36 points.", "The Curie–Weiss temperature is much rougher than an ordering temperature, and can have the wrong sign where couplings compete.", "A coupling's neighbours are the number of such pairs that an atom of its first site has, on average.", "With the same couplings, quantum spins S would have mean-field and Curie–Weiss temperatures (S + 1)/S times as large as these classical ones.", "The values leave out spin–orbit coupling.", "The remaining notes are on the crystal's structure and ground state.", "r²SCAN can choose the wrong magnetic order, or give one to a crystal that really has none."], "caution": "Some of these results are doubtful; see the notes after them.", "values": {"neel_temperature_K": 61, "mean_field_temperature_K": 84, "curie_weiss_temperature_K": -142, "model_keeps_the_order": true, "magnon_bandwidth_meV": 29, "mean_spins_with_what_they_induce_μB": {"Pd": 2.0}, "chief_couplings": [{"pair": "Pd–Pd", "distance_Å": 6.43, "neighbours": 12, "spins": "half opposed", "J_meV": -1.24}, {"pair": "Pd–Pd", "distance_Å": 9.1, "neighbours": 6, "spins": "opposed", "J_meV": -3.62}]}, "structure": {"cell": {"a": 9.095}, "sites": [["Rb", "8c", 0.25, 0.25, 0.25], ["Pb", "4a", 0, 0, 0], ["Pd", "4b", 0.5, 0.5, 0.5], ["F", "24e", 0.2618, 0, 0]], "relaxed_in": "r²SCAN", "starting_structure": "a calculated one from the Alexandria database"}, "ground_state": {"method": "r²SCAN", "program": "dft", "energy_above_hull_meV_per_atom": 52, "magnetic_order": "antiferromagnetic"}, "notes_on_the_results": {"notes": ["They are fitted to E = −Σ J e·e over pairs of unit vectors, so a positive J favours parallel spins. There are 2 couplings, out to 9.1 Å, which take in those of longer bonds. The fit misses the energies by 0.17 meV per spin, where those energies span 29 meV per spin.", "All of one atom's couplings add up to: Pd +21.7 meV. In such a sum each counts as positive where it favours this order. In the model, parallel spins lie 29 meV per spin above this order, with the structure held.", "In the model this order is stable against every small turn, so no spiral, canting or other order lies lower.", "The order's stiffness depends on distant couplings, which stand in for all longer ones, so the Monte Carlo's figure is rough.", "The magnons are from linear spin-wave theory without anisotropy, and long waves travel at 23 km/s in the fastest direction and 18 in the slowest. But the long waves depend too much on distant couplings for that to be given as a value.", "The remaining notes are on the crystal's structure and ground state.", "Without a U, the gap in r²SCAN of a compound with moments on an open d shell can be several times too narrow."]}, "run_times": {"this_property": ["r²SCAN single point, 6 runs (spin-polarised): from 19 s (20 atoms, 36 k-points) to 44 s (40 atoms, 16 k-points) on 4 vCPUs (Intel Xeon), summing to 2.9 min.", "r²SCAN single point, 4 runs (40 atoms, 12 k-points, spin-polarised): 12 to 22 s each on 16 vCPUs, summing to 70 s.", "UppASD, classical Heisenberg Monte Carlo temperature scan with the model's ground state and spin waves (2 spins and 18 couplings per cell, supercells of some thousands of spins): 16 s on 16 vCPUs (Intel Xeon).", "Together these used 34 vCPU-minutes."]}}